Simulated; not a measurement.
{"formula": "PbTiO3", "space_group": "C2/m", "property": "electric field gradients and quadrupole couplings", "method": {"name": "r²SCAN+rVV10", "program": "dft", "known_error": "In our tests on 74 crystals, 83 quadrupole couplings of various elements lay typically 10% from the measured ones, and within 25% four times in five, though small ones can be far off."}, "notes": ["The gradients are for atoms at rest. Vzz is the tensor's principal value of largest size. A coupling is the size of eQVzz/h, for the isotope's tabulated quadrupole moment Q (Stone, IAEA, INDC(NDS)-0833, 2021). A site's number counts its element's sites in the structure's order.", "Spin–orbit coupling is left out, which can move the gradients at and beside Pb. In our tests it moved some heavy elements' by next to nothing, and Bi's in Bi₂Se₃ by over half.", "We haven't compared a gradient at Pb with measurement, so the known error doesn't cover it.", "The remaining notes are on the crystal's structure and ground state.", "The gap in r²SCAN+rVV10 is typically 20 to 30% too narrow, by our tests."], "caution": "Some of these results are doubtful; see the notes after them.", "structure": {"cell": {"a": 10.094, "b": 3.822, "c": 7.17, "beta": 98.97}, "sites": [["Pb", "4i", 0.1122, 0, 0.3585], ["Ti", "4i", 0.3642, 0, 0.0884], ["O", "4i", 0.1664, 0, 0.9621], ["O", "4i", 0.3317, 0, 0.3319], ["O", "4i", 0.4427, 0, 0.8319]], "relaxed_in": "r²SCAN+rVV10", "starting_structure": "a calculated one from the Alexandria database"}, "values": {"sites": {"Pb": {"Vzz_1e21_V_per_m2": -20.1, "asymmetry": 0.69}, "Ti": {"Vzz_1e21_V_per_m2": -2.35, "asymmetry": 0.32, "Vzz_axis": "towards a neighbouring O", "isotope": "49Ti", "quadrupole_coupling_size_MHz": 14.0, "highest_NQR_line_MHz": 2.97}, "O1": {"Vzz_1e21_V_per_m2": -2.56, "asymmetry": 0.6, "isotope": "17O", "quadrupole_coupling_size_MHz": 1.58, "highest_NQR_line_MHz": 0.447}, "O2": {"Vzz_1e21_V_per_m2": 3.46, "asymmetry": 0.14, "isotope": "17O", "quadrupole_coupling_size_MHz": 2.14, "highest_NQR_line_MHz": 0.64}, "O3": {"Vzz_1e21_V_per_m2": 2.2, "asymmetry": 1.0, "isotope": "17O", "quadrupole_coupling_size_MHz": 1.36, "highest_NQR_line_MHz": 0.361}}}, "ground_state": {"method": "r²SCAN+rVV10", "program": "dft", "energy_above_hull_meV_per_atom": 66, "magnetic_order": "none"}, "notes_on_the_results": {"notes": ["Where the asymmetry is near 1, Vzz's sign and axis say little.", "The remaining notes are on the crystal's structure and ground state.", "The crystal lies 66 meV per atom above another structure of this formula, a measured one (COD 2107521) in space group P4mm."]}, "run_times": {"this_property": ["r²SCAN+rVV10 single point with electric field gradients (10 atoms, 300 k-points): 6 s on 16 vCPUs (AMD EPYC)."]}}